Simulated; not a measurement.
{"formula": "CrGeOS", "space_group": "P1", "property": "band gap", "method": {"name": "HSE06, without phonons or spin–orbit coupling", "program": "dft", "known_error": "In our tests on 44 magnetic insulators of 3d metals, HSE06 missed the measured gap, mostly an edge of absorption, by 0.7 eV on average, and was usually too wide."}, "notes": ["Whether the gap is direct is judged in the zone of the magnetic cell, which is twice as large as the crystal's primitive cell and folds its bands.", "The remaining notes are on the crystal's structure and ground state.", "r²SCAN can choose the wrong magnetic order, or give one to a crystal that really has none."], "caution": "The crystal's structure or ground state is in some doubt; see the notes after the results.", "values": {"band_gap_eV": 1.5, "gap_type": "indirect", "least_direct_gap_eV": 1.74}, "structure": {"cell": {"a": 3.201, "b": 4.836, "c": 5.116, "alpha": 108.4, "beta": 90.17, "gamma": 109.07}, "sites": [["Cr", "1a", 0, 0, 0], ["Ge", "1a", 0.8328, 0.6645, 0.373], ["O", "1a", 0.6264, 0.2548, 0.1699], ["S", "1a", 0.31, 0.6146, 0.7209]], "relaxed_in": "r²SCAN", "starting_structure": "a calculated one from the Alexandria database"}, "ground_state": {"method": "r²SCAN", "program": "dft", "energy_above_hull_meV_per_atom": 375, "band_gap_eV": 0.71, "magnetic_order": "antiferromagnetic"}, "notes_on_the_results": {"notes": ["The remaining notes are on the crystal's structure and ground state.", "The crystal's relaxation moved far from the starting structure.", "The crystal's structure is within 0.1 Å of space group Cm.", "The crystal's relaxation began in space group Cm with 4 atoms in the primitive cell, and didn't keep that symmetry."]}, "run_times": {"this_property": ["HSE06 single point with band energies (8 atoms, 60 k-points, bands at 11 k-points, spin-polarised): 82 s on 16 vCPUs (Intel Xeon).", "PBEsol+U single point (8 atoms, 18 k-points, spin-polarised): 33 s on 4 vCPUs (Intel Xeon).", "PBEsol+U single point (8 atoms, 18 k-points, spin-polarised): 7 s on 16 vCPUs (Intel Xeon).", "PBEsol+U search for the lowest filling of the orbitals (8 atoms, 18 k-points, spin-polarised, light settings): 5 s on 4 vCPUs (Intel Xeon).", "HSE06 single point with band energies (8 atoms, 60 k-points, bands at 11 k-points, spin-polarised): 8.6 min on 16 vCPUs (Intel Xeon).", "Together these used 2.7 vCPU-hours."]}}